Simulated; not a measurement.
{"formula": "CdZn4O5", "space_group": "I-4m2", "property": "point defect", "of": {"defect": "F on O's site", "site": ["O", "4f", 0, 0.5, 0.0615]}, "method": {"name": "HSE06 supercell at one k-point, with the atoms held where r²SCAN left them after a search in PBEsol, and corrected for its size", "program": "VASP 6.6.1, with our DFT code for the band gap and the permittivities, and pydefect 0.10.1 for the correction"}, "notes": ["Charges from +1 to −1 were calculated, in a supercell of 90 atoms whose images lie 9.8 Å apart. There, at one mean-value k-point, away from Γ, VASP relaxed twelve defect structures with PBEsol, and then, with r²SCAN, the best at each charge that the defect held. A relaxation stops, often at its first step in the second functional, once it is predicted to gain under 4 meV more in the first or 8 meV in the second, and that gain is counted. One that runs out of steps may have up to 50 meV left. The size correction (after Kumagai and Oba) uses a static permittivity of 10.1 to 10.4 by axis. Of three sites it is on the one that is lowest at a charge of +1, by 0.08 and 0.10 eV in PBEsol. Its other charges were started only there, and on another site its levels may differ.", "Only the nearest neighbours are listed, so longer bonds may be left out.", "A shallow level's depth isn't the hybrid's own, since the model takes its mass and permittivity from the study in r²SCAN.", "The remaining notes are on the crystal's structure and ground state.", "The gap of an oxide of Zn, Cd, In or tetravalent Sn in r²SCAN is often half the real one."], "caution": "Some of these results are doubtful; see the notes after them.", "values": {"host_band_gap_eV": 1.89, "stable_charges": [1, 0], "transition_levels": [{"charges": "+1/0", "above_valence_band_eV": 1.86, "below_conduction_band_eV": 0.02, "kind": "shallow donor"}]}, "structure": {"cell": {"a": 3.276, "c": 23.46}, "sites": [["Cd", "2a", 0, 0, 0], ["Zn", "4e", 0, 0, 0.2028], ["Zn", "4e", 0, 0, 0.3914], ["O", "2c", 0, 0.5, 0.25], ["O", "4f", 0, 0.5, 0.0615], ["O", "4f", 0, 0.5, 0.6557]], "relaxed_in": "r²SCAN", "starting_structure": "a calculated one, made by putting other elements into a structure from the Materials Project or the Crystallography Open Database and relaxing it with the learned potential PET-OMat"}, "ground_state": {"method": "r²SCAN", "program": "our DFT code", "energy_above_hull_meV_per_atom": 38, "magnetic_order": "none"}, "notes_on_the_results": {"notes": ["VASP then ran HSE06 on two of the defect's structures and on the perfect cell, with the atoms held. Those are the states that were stable in r²SCAN or might become so, and the hybrid hasn't tested any other charge. The valence-band top is the perfect cell's highest level, moved by r²SCAN's step from its k-point to the true top, and the gap of 1.9 eV is HSE06's by our DFT code.", "As the Fermi level rises through the gap, the defect's charge goes from +1 to 0. (+1/0) is shallow: no deeper state of its electron was found, and a hydrogen-like model with a calculated band mass of 0.17 free-electron masses binds it by roughly 0.021 eV. No negative state was found to be stable in the gap.", "Counting from the valence-band top, the study from r²SCAN's energies, in the same gap, has (+1/0) shallow, about 0.021 eV from the conduction-band bottom by a hydrogen-like model.", "At a charge of +1, it has 2 Zn at 2.16 Å and 2 Cd at 2.35 Å, where O had 2 Zn at 1.97 Å and 2 Cd at 2.18 Å.", "In HSE06 some of the charge is in a band at a charge of 0, so that state is left out.", "At a charge of −1 the extra electrons spread widely from each of the search's usual starting structures that settled in PBEsol, whose conduction band lies too low. So four distorted starting structures were relaxed again at a k-point where that band lies 0.96 eV higher. None gave a settled structure with those electrons localised in the gap. A DX centre isn't ruled out.", "These further numbers aren't settled. A state at a charge of 0 isn't counted, since some of the charge is in a band. If it is counted, then by HSE06's own states, at +1 and 0, (+1/0) lies 0.37 eV inside the conduction band. The energy of so spread an electron depends on the cell. At its one k-point, the perfect crystal's lowest empty level lies 0.74 eV above the conduction-band bottom, and the electron gains up to 0.12 eV by exchange with itself."], "on_the_method": {"known_error": "Twenty donors' levels were 0.13 eV from measured ones on average, but the eight deeper than 0.1 eV were 0.3 off and the worst 1.2."}}, "run_times": {"this_property": ["Our DFT code, r²SCAN single point (10 atoms, 81 k-points): 4 s on 4 vCPUs (Intel Xeon 6975P-C).", "Our DFT code, HSE06 single point (10 atoms, 144 k-points): 15 min on 16 vCPUs (AMD EPYC).", "Our DFT code, r²SCAN single point with band energies (10 atoms, 243 k-points, bands at 4 k-points): 8 s on 4 vCPUs (AMD EPYC 9R45).", "Our DFT code, r²SCAN DFPT Γ-point phonons, permittivity and Born charges with their ground state (10 atoms, 288 k-points, 1,944-point k-mesh for the density and further k-points of its own for the field's response): 9.3 min on 4 vCPUs (Intel Xeon 6975P-C).", "pydefect, finite-size charge corrections, 12 runs: 2 to 3 s each on 4 vCPUs (AMD EPYC), summing to 32 s.", "Its runs, timed or not, include those on the perfect crystal, and the semilocal search for the defect's structures."]}}